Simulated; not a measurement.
{"formula": "BaGa2Si2O8", "space_group": "C2/c", "property": "formation and cohesive energy", "units": {"formation energy": "eV per atom", "cohesive energy": "eV per atom"}, "notes": ["The measured volume is a single paper's, mostly at room temperature, and other papers' can differ from it by 1 or 2%.", "These energies are for 0 K, without zero-point motion, and without spin–orbit coupling unless their method names it.", "The starting structure is a measured one from the Crystallography Open Database, with 52 atoms in the primitive cell.", "A method without structure_from relaxed the crystal itself. Its time sums all of its runs on this crystal, with any search of magnetic orders. A method with structure_from starts from that ground state, whose runs its time leaves out, and so does one with relaxed_again_from, which then relaxes the crystal by its own method. Runs on elements and free atoms, which many crystals share, are mostly left out too. Machines differ, so like runs' times can differ severalfold. K-points are counted before symmetry."], "calculated": {"the local density approximation": [{"method": "LDA", "program": "dft", "notes": ["Its PAW files were made for PBE, and in tests two programs' LDA formation energies typically differed by 0.01 eV per atom, and by 0.02 in oxides."], "values": {"formation energy": -2.849}, "volume_above_measured_percent": -2.9, "vCPU_hours": 0.65, "longest_run": "LDA single point (52 atoms, 60 k-points): 48 s on 16 vCPUs (Intel Xeon)"}], "GGAs": [{"method": "BLYP", "program": "dft", "values": {"formation energy": -2.619}, "volume_above_measured_percent": 6.6, "vCPU_hours": 0.55, "longest_run": "BLYP single point with band energies (52 atoms, 12 k-points, bands at 59 k-points): 46 s on 16 vCPUs (AMD EPYC)"}, {"method": "PBE", "program": "dft", "values": {"formation energy": -2.536}, "volume_above_measured_percent": 4.1, "vCPU_hours": 0.47, "longest_run": "PBE single point with band energies (52 atoms, 12 k-points, bands at 59 k-points): 31 s on 16 vCPUs (Intel Xeon)"}, {"method": "PBEsol", "program": "dft", "values": {"formation energy": -2.602}, "volume_above_measured_percent": 0.5, "vCPU_hours": 0.57, "longest_run": "PBEsol single point with band energies (52 atoms, 18 k-points, bands at 58 k-points): 48 s on 16 vCPUs (Intel Xeon)"}, {"method": "revPBE", "program": "dft", "values": {"formation energy": -2.408}, "volume_above_measured_percent": 6.7, "vCPU_hours": 0.45, "longest_run": "revPBE single point with band energies (52 atoms, 12 k-points, bands at 59 k-points): 28 s on 16 vCPUs (AMD EPYC)"}, {"method": "RPBE", "program": "dft", "values": {"formation energy": -2.403}, "volume_above_measured_percent": 7.5, "vCPU_hours": 0.51, "longest_run": "RPBE single point with band energies (52 atoms, 12 k-points, bands at 49 k-points): 23 s on 16 vCPUs (AMD EPYC)"}], "GGAs with dispersion forces": [{"method": "PBE+D3", "program": "dft", "values": {"formation energy": -2.577}, "volume_above_measured_percent": 1.7, "vCPU_hours": 0.45, "longest_run": "PBE+D3 single point with band energies (52 atoms, 18 k-points, bands at 59 k-points): 27 s on 16 vCPUs (AMD EPYC)"}, {"method": "revPBE+D3", "program": "dft", "values": {"formation energy": -2.487}, "volume_above_measured_percent": 2.2, "vCPU_hours": 0.59, "longest_run": "revPBE+D3 single point with band energies (52 atoms, 18 k-points, bands at 59 k-points): 32 s on 16 vCPUs (AMD EPYC)"}], "meta-GGAs": [{"method": "r²SCAN", "program": "dft", "values": {"formation energy": -2.779, "cohesive energy": 5.84}, "volume_above_measured_percent": 0.7, "vCPU_hours": 0.68, "longest_run": "r²SCAN single point with band energies (52 atoms, 18 k-points, bands at 58 k-points): 48 s on 16 vCPUs (AMD EPYC)"}, {"method": "r²SCAN+D3", "program": "dft", "values": {"formation energy": -2.802}, "volume_above_measured_percent": -0.3, "vCPU_hours": 0.6, "longest_run": "r²SCAN+D3 single point with band energies (52 atoms, 18 k-points, bands at 58 k-points): 45 s on 16 vCPUs (AMD EPYC)"}, {"method": "r²SCAN+D4", "program": "dft", "values": {"formation energy": -2.809}, "volume_above_measured_percent": -0.2, "vCPU_hours": 0.62, "longest_run": "r²SCAN+D4 single point with band energies (52 atoms, 18 k-points, bands at 58 k-points): 37 s on 16 vCPUs (AMD EPYC)"}, {"method": "r²SCAN+rVV10", "program": "dft", "values": {"formation energy": -2.812, "cohesive energy": 5.94}, "volume_above_measured_percent": -0.5, "vCPU_hours": 0.54, "longest_run": "r²SCAN+rVV10 single point with band energies (52 atoms, 18 k-points, bands at 58 k-points): 31 s on 16 vCPUs (AMD EPYC)"}], "hybrid functionals": [{"method": "B3LYP", "program": "dft", "values": {"formation energy": -2.785}, "volume_above_measured_percent": 3.6, "vCPU_hours": 1.7, "longest_run": "B3LYP relaxation (52 atoms, 9 k-points, 5 steps): 2.3 min on 16 vCPUs (Intel Xeon)"}, {"method": "HSE06", "program": "dft", "values": {"formation energy": -2.674}, "volume_above_measured_percent": 1.4, "vCPU_hours": 1.2, "longest_run": "HSE06 relaxation (52 atoms, 9 k-points, 5 steps): 72 s on 16 vCPUs (AMD EPYC)"}, {"method": "HSE06+D3", "program": "dft", "values": {"formation energy": -2.714}, "volume_above_measured_percent": -1.1, "vCPU_hours": 1.6, "longest_run": "HSE06+D3 relaxation (52 atoms, 9 k-points, 5 steps): 2.1 min on 16 vCPUs (Intel Xeon)"}, {"method": "HSEsol", "program": "dft", "values": {"formation energy": -2.738}, "volume_above_measured_percent": -1.0, "vCPU_hours": 8.4, "longest_run": "HSEsol relaxation (52 atoms, 9 k-points, 7 steps): 24 min on 16 vCPUs (AMD EPYC)"}, {"method": "PBE0", "program": "dft", "values": {"formation energy": -2.686}, "volume_above_measured_percent": 1.4, "vCPU_hours": 2.0, "longest_run": "PBE0 relaxation (52 atoms, 9 k-points, 5 steps): 3.9 min on 16 vCPUs (Intel Xeon)"}, {"method": "r²SCAN0", "program": "dft", "values": {"formation energy": -2.851}, "volume_above_measured_percent": -0.5, "vCPU_hours": 1.5, "longest_run": "r²SCAN0 relaxation (52 atoms, 9 k-points, 5 steps): 74 s on 16 vCPUs (AMD EPYC)"}, {"method": "r²SCANh", "program": "dft", "values": {"formation energy": -2.809}, "volume_above_measured_percent": 0.3, "vCPU_hours": 1.4, "longest_run": "r²SCANh relaxation (52 atoms, 9 k-points, 5 steps): 77 s on 16 vCPUs (AMD EPYC)"}]}}